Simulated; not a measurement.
{"formula": "AgNiSe2", "space_group": "P6_3/mmc", "property": "plasma frequency and Fermi velocity", "method": {"name": "r²SCAN", "program": "The DFT code and BoltzTraP2 26.3.1", "known_error": "In our tests on 28 metals, its plasma frequencies missed the measured ones by 13% in the median and were mostly too high, most of all in the magnets Fe and FeSn, at 1.7 and 2.6 times the measured."}, "notes": ["BoltzTraP2 interpolated the bands from 1067 irreducible k-points. The sums over the Fermi surface are at 300 K, without spin–orbit coupling. The plasma frequency is Drude's, unscreened. All electrons are taken to have one mean free path λ, which isn't calculated. Correlations that make electrons heavier are left out.", "These are the figures of the magnetic order that is given, and can change much with that order.", "The remaining notes are on the crystal's structure and ground state.", "Without a U, r²SCAN can turn an insulating sulfide or selenide with moments into a metal, as r²SCAN did GaV₄S₈ in our tests, though most such metals had no gap in HSE06 either.", "r²SCAN can give a metal moments that are too large, or that the real one lacks, and can choose the wrong order."], "caution": "The crystal's structure or ground state is in some doubt; see the notes after the results.", "structure": {"cell": {"a": 3.561, "c": 15.085}, "sites": [["Ag", "2c", "1/3", "2/3", 0.25], ["Ni", "2a", 0, 0, 0], ["Se", "4f", "1/3", "2/3", 0.085]], "relaxed_in": "r²SCAN", "starting_structure": "a calculated one from the Alexandria database"}, "values": {"plasma_frequency_eV": 2.52, "rms_fermi_velocity_1e5_m_per_s": 3.26, "resistivity_times_mean_free_path_1e-16_ohm_m2": 32.6, "lowest_plasma_frequency_eV": 0.43, "highest_plasma_frequency_eV": 3.07, "resistivity_times_mean_free_path_along_best_axis_1e-16_ohm_m2": 22.1, "resistivity_times_mean_free_path_along_worst_axis_1e-16_ohm_m2": 565}, "ground_state": {"method": "r²SCAN", "program": "dft", "energy_above_hull_meV_per_atom": 59, "magnetic_order": "antiferromagnetic"}, "notes_on_the_results": {"notes": ["The plasma frequency is 3.07 eV in the ab plane and 0.43 along c, with a root mean square of 2.52. On their own k-mesh, these sums have 0.47 states per eV and atom at the Fermi level.", "The resistivity times λ is 22.1 × 10⁻¹⁶ Ω m² in the ab plane and 565 along c, with a harmonic mean of 32.6.", "The remaining notes are on the crystal's structure and ground state.", "The Ni ions lie on a symmetry axis and, by a rough count from the net moment, may have their d level partly filled, and no run started from a Jahn–Teller distortion that alternates from ion to ion. So r²SCAN could have missed a gap that needs such a distortion, or an order of the orbitals or charges."]}, "run_times": {"this_property": ["r²SCAN single point with band energies, 8 runs (8 atoms, 784 k-points, spin-polarised): from 12 s (bands at 165 k-points) to 65 s (bands at 320 k-points) on 16 vCPUs, summing to 4.3 min.", "BoltzTraP2, band interpolation and Boltzmann transport, 4 runs (8 atoms, 12 bands): from 4 s (56 irreducible k-points) to 9 s (1,067 irreducible k-points) on 4 vCPUs (AMD EPYC), summing to 23 s.", "Together these used 71 vCPU-minutes."]}}